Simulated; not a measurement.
{"formula": "Dy2Ru2O7", "space_group": "Fd-3m", "property": "relaxed structure and formation energy", "method": {"name": "r²SCAN", "program": "our DFT code", "known_error": "On compounds of trivalent lanthanides with 4f in the core in our tests, it missed measured volumes by 1.5% and five formation enthalpies by 0.1 eV per atom on average. Its competing phases and elements may have used any of our builds. Put on one zero, their energies agreed within 0.13 meV per atom in nine of ten, but about one magnetic run in fifty ended in another state."}, "notes": ["A learned potential took the relaxation's first steps, and DFT finished it. No distortion of lower symmetry was looked for, except any that an order of spins or orbitals brings, so the crystal may be unstable against one.", "The hull is built from a list of measured and predicted phases of these elements, in the same method. Most of those were relaxed by a learned potential and then loosely by DFT, which in a few left the potential's cell as it was.", "A label such as O1 counts that element's sites, in the structure's order.", "The formation energy is relative to hcp Dy (taken without spin, though weak 5d moments would lower that metal by about 20 meV per atom in r²SCAN with 4f frozen), hcp Ru and O₂ molecules.", "Our list of phases has no other structure of this formula, so none was compared.", "Dy is calculated as trivalent, with its 4f electrons held in the core, so their moment and levels are left out. Its PAW file is pslibrary's, regenerated with an added f projector that was set by agreement with VASP.", "Holding 4f in the core leaves false steps in formation energy from one lanthanide to the next. In our tests against measurement, and relative to La₂O₃, the sesquioxides in plain r²SCAN are bound too weakly by 0.4 eV for each Pr, 0.25 for Nd and 0.1 for Sm, and too strongly by up to 0.1 for Tb to Er and 0.2 for Tm. Gd's and Lu's, with 4f in the valence, are 0.15 and 0.2 too weak on that scale. The steps are smaller in alloys. The energy above the hull mostly cancels these steps. A frozen 4f shell overstates the lanthanides' contraction. In our r²SCAN tests against measured cells, insulators' volumes were typically 2% too large with Pr or Nd and 1 to 2% too small with Dy to Tm, against 0.5% too large with Y, La or Lu.", "Its gap is called direct or indirect in the zone of the magnetic cell, which is twice as large as the crystal's primitive cell and folds its bands.", "The calculation leaves out spin–orbit coupling, which is strong on Ru, and can change or remove the moments, and with them the order and any gap.", "r²SCAN can choose the wrong magnetic order, or give one to a crystal that really has none."], "caution": "Some of these results are doubtful; see the notes after them.", "structure": {"origin_choice": 2, "cell": {"a": 10.139}, "sites": [["Dy", "16c", 0, 0, 0], ["Ru", "16d", 0.5, 0.5, 0.5], ["O", "8a", 0.125, 0.125, 0.125], ["O", "48f", 0.4134, 0.125, 0.125]], "relaxed_in": "r²SCAN", "before_relaxation": {"source": "a calculated one from the Materials Project", "space_group": "Fd-3m", "origin_choice": 2, "cell": {"a": 10.15}, "sites": [["Dy", "16c", 0, 0, 0], ["Ru", "16d", 0.5, 0.5, 0.5], ["O", "8a", 0.125, 0.125, 0.125], ["O", "48f", 0.4127, 0.125, 0.125]]}}, "values": {"formation_energy_eV_per_atom": -2.478, "energy_above_hull_meV_per_atom": 0, "band_gap_eV": 0.13, "gap_is_direct": false, "least_direct_gap_eV": 0.34, "density_g_per_cm3": 8.15, "volume_Å3_per_atom": 11.85, "magnetic_order_without_4f_moments": "antiferromagnetic", "kind_of_order_is_decided_in_this_method": false, "net_moment_without_4f_moments_μB_per_formula_unit": 0.0, "dimensions_of_bonding": 3, "is_polar": false, "nearest_neighbours_Å": {"Ru–O": 2.0, "Dy–O": 2.2}, "neighbours": {"Dy": "8 O (2 at 2.20 and 6 at 2.44 Å) [distorted DyO₈ cube]", "Ru": "6 O at 2.00 Å [RuO₆ octahedron, angles 81 to 99°]", "O1": "4 Dy at 2.20 Å", "O2": "2 Ru at 2.00 Å (128° apart) and 2 Dy at 2.44 Å"}, "shortest_distances_of_other_pairs_Å": {"Dy–Dy": 3.58, "Dy–Ru": 3.58, "Ru–Ru": 3.58}, "lowest_mixture_of_other_formulas": [{"formula": "Dy5Ru2O12", "space_group": "C2/m", "share_of_atoms": 0.691, "formation_energy_eV_per_atom": -3.044, "structure_is_by_analogy": true}, {"formula": "RuO2", "space_group": "P4_2/mnm", "share_of_atoms": 0.3, "formation_energy_eV_per_atom": -1.193, "structure_is_from": "the Materials Project"}, {"formula": "Ru", "share_of_atoms": 0.009}], "energy_above_that_mixture_meV_per_atom": -18}, "notes_on_the_results": {"notes": ["Through its 8 O, Dy shares edges with 6 Dy and 6 Ru. Through its 6 O, Ru shares edges with 6 Dy, and corners with 6 Ru (Ru–O–Ru 128°).", "The relaxed crystal is itself among the listed phases, one from the Materials Project, and the Materials Project or the COD lists a sample in its space group.", "The magnetic order is undecided, since the states that were compared may fill their orbitals differently.", "In its magnetic order, a distortion shifts atoms by up to 0.02 Å, which is averaged out in the structure that is given.", "Without a U, the gap in r²SCAN of a compound with moments on an open d shell can be several times too narrow."]}, "run_times": {"relaxation_and_ground_state": ["The learned potential PET-OMat, first guess at the structure, which DFT may not use (22 atoms): 9 s on 4 vCPUs (Intel Xeon).", "Our DFT code, r²SCAN single point, 4 runs (22 atoms): from 11 s (5×5×5 k-mesh, light settings) to 17 s (128 k-points, spin-polarised, light settings) on 4 vCPUs (AMD EPYC), summing to 61 s.", "Our DFT code, r²SCAN single point, 10 runs (spin-polarised): from 9 s (22 atoms, 5×5×5 k-mesh, light settings) to 57 s (44 atoms, 245 k-points) on 16 vCPUs (AMD EPYC), summing to 4.9 min.", "Our DFT code, r²SCAN relaxation, 3 runs (spin-polarised): from 24 s (22 atoms, 6×6×6 k-mesh, 5 steps) to 1.9 min (44 atoms, 72 k-points, 6 steps) on 16 vCPUs (AMD EPYC), summing to 2.9 min.", "Our DFT code, r²SCAN single point with band energies, 2 runs (44 atoms, 72 k-points, spin-polarised): 45 s (bands at 8 k-points) and 1.8 min (bands at 48 k-points) on 16 vCPUs (AMD EPYC).", "Together these used 2.8 vCPU-hours."]}}